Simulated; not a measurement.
{"formula": "TiFe6Ge6", "space_group": "P6/mmm", "property": "dilute substitutional solute", "of": {"solute": "Ag"}, "method": {"name": "r²SCAN supercell, relaxed in a fixed cell and corrected for its strain", "program": "dft", "known_error": "In pure non-magnetic metals, plain r²SCAN missed 22 measured heats of solution by 0.13 eV on average and up to 0.5, 32 changes of volume by 0.6 Å³ and up to 3.8, with transition metals' the worst, and 18 bindings with a vacancy by 0.07 eV and up to 0.2, and all three heats at saturation were 0.3 to 0.7 eV too high; no compound was checked; no magnet was checked in this functional."}, "notes": ["One atom of Ag took the place of one of Ge or Ti or Fe in an antiferromagnetic supercell of 52 atoms that repeats every 9.5 Å, and the atoms were relaxed in the fixed cell. Each of five unlike sites was calculated.", "An element's sites are numbered in the order in which the structure lists them.", "The remaining notes are on the crystal's structure and ground state.", "r²SCAN puts the magnetic metals Cr, Fe and Co too low in energy beside many of their compounds, so one that has been made can seem unstable, most of all where that element is among its competing phases.", "r²SCAN can give a metal moments that are too large, or that the real one lacks, and can choose the wrong order."], "caution": "Some of these results are doubtful; see the notes after them.", "structure": {"cell": {"a": 5.024, "c": 8.077}, "sites": [["Ti", "1a", 0, 0, 0], ["Fe", "6i", 0.5, 0, 0.2494], ["Ge", "2c", "1/3", "2/3", 0], ["Ge", "2d", "1/3", "2/3", 0.5], ["Ge", "2e", 0, 0, 0.3308]], "relaxed_in": "r²SCAN", "starting_structure": "a calculated one from the Materials Project"}, "values": {"heat_of_solution_from_its_element_eV": null, "heat_of_solution_at_saturation_eV": null, "change_of_volume_Å3_per_solute_atom": null}, "ground_state": {"method": "r²SCAN", "program": "dft", "energy_above_hull_meV_per_atom": 7, "magnetic_order": "antiferromagnetic"}, "notes_on_the_results": {"notes": ["With the Ag on Ge3, a check fails. It changes the moments of atoms over 5.0 Å away by up to 0.4 μB, so the supercell has left the crystal's magnetic state. With the Ag on Ge1, a check fails. It changes the moments of atoms over 5.0 Å away by up to 0.5 μB, so the supercell has left the crystal's magnetic state. So the numbers below are only as calculated, and none counts as a value.", "Its heat of solution on Ge3 is 1.18 eV, counted from fcc Ag (space group Fm-3m). That is for the growth of the host that favours the solute most, with a chemical potential, counted from the element at 0 K, of 0.00 eV for Ge, in equilibrium with elemental Ge. The heat would be 1.19 eV on Ti, 1.33 eV on Ge2, 1.43 eV on Ge1 and 1.96 eV on Fe, in the growth that favours each. None of the compounds of Ag that were calculated would form first in that growth, so the heat at saturation is the same. The higher the heat at saturation, the less dissolves.", "With the Ag on Ge3, relaxing moves the nearest atoms: 6 Fe by 0.07 Å outwards; 1 Ti by 0.03 Å outwards; 1 Ge by 0.21 Å outwards. The Ag ends 0.14 Å off the site, and as nearest neighbours has 6 Fe at 2.70 Å, 7 Ge at 2.81 to 3.09 Å and 1 Ti at 2.84 Å. By the cell's stress and the host's bulk modulus, each atom of Ag would swell the crystal by 3.9 Å³, or 29% of a mean atom's volume. The Ag itself has next to no moment. The cell has a net moment of 2.23 μB.", "On Ti the Ag would change the volume by +3.6 Å³, and has 8 Ge at 2.73 to 2.97 Å and 12 Fe at 3.22 Å. On Ge2 it would change the volume by +5.7 Å³, and has 6 Fe at 2.58 Å and 3 Ge at 2.82 Å. On Fe it would change the volume by +9.0 Å³, and has 6 Ge at 2.58 to 2.68 Å and 4 Fe at 2.59 Å.", "No site between the atoms was calculated. Each cell was relaxed again after the Ag had been pushed 0.3 Å off its place, so that no symmetry could hold it. That gained no more than 0.02 eV. A lower form may still have been missed. Zero-point motion and the entropy of vibrations are left out.", "Only the neutral solute was calculated. The host's bands only touch or overlap slightly, so the real crystal may have a gap, and a charged solute may then cost less."]}, "run_times": {"this_property": ["Choice of a supercell: 2 s on 16 vCPUs (AMD EPYC).", "r²SCAN single point, 18 runs (spin-polarised): from 34 s (52 atoms, 3×3×3 k-mesh) to 5.9 min (52 atoms, 6×6×6 k-mesh) on 16 vCPUs (AMD EPYC), summing to 33 min.", "r²SCAN relaxation in a fixed cell, 15 runs (52 atoms, 3×3×3 k-mesh, spin-polarised): from 68 s (4 steps) to 3.3 min (5 steps) on 16 vCPUs (AMD EPYC), summing to 33 min.", "Together these used 18 vCPU-hours.", "Its runs, timed or not, include those on the perfect crystal, but not any shared ones behind its elements' energies and its competing phases."]}}